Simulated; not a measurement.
{"formula": "TaNbIr2Ge2", "space_group": "Pm", "property": "Mössbauer parameters", "of": {"nucleus": "193Ir"}, "method": {"name": "r²SCAN", "program": "dft", "known_error": "These runs use's own PAW data, which differ from the ground state's."}, "notes": ["Spin–orbit coupling is left out, which can move the gradients at and beside Ta and Ir. In our tests it moved some heavy elements' by next to nothing, and Bi's in Bi₂Se₃ by over half.", "Where the asymmetry is near 1, the signs and Vzz's axis say little.", "The remaining notes are on the crystal's structure and ground state.", "In an intermetallic compound, boride, carbide or silicide of a transition metal, the gap in r²SCAN can be too wide as well as too narrow."], "values": {"sites": {"Ir1": {"isomer_shift_mm_per_s": 1.32, "quadrupole_splitting_mm_per_s": 0.02, "Vzz_1e21_V_per_m2": 0.16, "asymmetry": 0.23, "Vzz_axis": "along a"}, "Ir2": {"isomer_shift_mm_per_s": 1.26, "quadrupole_splitting_mm_per_s": -0.28, "Vzz_1e21_V_per_m2": -1.79, "asymmetry": 0.05, "Vzz_axis": "along its bonds to Ge and Ta"}, "Ir3": {"isomer_shift_mm_per_s": 1.28, "quadrupole_splitting_mm_per_s": 0.33, "Vzz_1e21_V_per_m2": 1.96, "asymmetry": 0.82, "Vzz_axis": "along b"}, "Ir4": {"isomer_shift_mm_per_s": 1.26, "quadrupole_splitting_mm_per_s": -0.27, "Vzz_1e21_V_per_m2": -1.74, "asymmetry": 0.18, "Vzz_axis": "along its bonds to Ge and Ta"}, "Ir5": {"isomer_shift_mm_per_s": 1.28, "quadrupole_splitting_mm_per_s": -0.32, "Vzz_1e21_V_per_m2": -1.82, "asymmetry": 0.94, "Vzz_axis": "along b"}, "Ir6": {"isomer_shift_mm_per_s": 1.3, "quadrupole_splitting_mm_per_s": 0.29, "Vzz_1e21_V_per_m2": 1.91, "asymmetry": 0.06, "Vzz_axis": "along its bonds to Ge and Nb"}, "Ir7": {"isomer_shift_mm_per_s": 1.28, "quadrupole_splitting_mm_per_s": 0.31, "Vzz_1e21_V_per_m2": 1.78, "asymmetry": 0.94, "Vzz_axis": "along a"}, "Ir8": {"isomer_shift_mm_per_s": 1.26, "quadrupole_splitting_mm_per_s": -0.28, "Vzz_1e21_V_per_m2": -1.81, "asymmetry": 0.1, "Vzz_axis": "along its bonds to Ge and Ta"}}, "mean_isomer_shift_mm_per_s": 1.28}, "structure": {"cell": {"a": 8.464, "b": 4.232, "c": 12.697, "beta": 109.47}, "sites": [["Ta", "1a", 0, 0, 0], ["Ta", "1a", 0.2501, 0, 0.5], ["Ta", "1a", 0.5001, 0, 0], ["Ta", "1b", 0.125, 0.5, 0.75], ["Nb", "1a", 0.75, 0, 0.5], ["Nb", "1b", 0.3751, 0.5, 0.25], ["Nb", "1b", 0.6251, 0.5, 0.75], ["Nb", "1b", 0.8751, 0.5, 0.25], ["Ir", "1a", 0.1876, 0, 0.8751], ["Ir", "1a", 0.4371, 0, 0.3751], ["Ir", "1a", 0.6878, 0, 0.8754], ["Ir", "1a", 0.9382, 0, 0.3753], ["Ir", "1b", 0.0623, 0.5, 0.1246], ["Ir", "1b", 0.312, 0.5, 0.6249], ["Ir", "1b", 0.5623, 0.5, 0.1244], ["Ir", "1b", 0.8132, 0.5, 0.6252], ["Ge", "1a", 0.1251, 0, 0.2501], ["Ge", "1a", 0.3749, 0, 0.75], ["Ge", "1a", 0.625, 0, 0.2498], ["Ge", "1a", 0.8753, 0, 0.75], ["Ge", "1b", 0.0004, 0.5, 0.5002], ["Ge", "1b", 0.25, 0.5, 0], ["Ge", "1b", 0.4997, 0.5, 0.4999], ["Ge", "1b", 0.7501, 0.5, 0]], "relaxed_in": "r²SCAN", "starting_structure": "a calculated one from the Open Quantum Materials Database"}, "ground_state": {"method": "r²SCAN", "program": "dft", "energy_above_hull_meV_per_atom": 0, "magnetic_order": "none"}, "notes_on_the_results": {"notes": ["The parameters are for atoms at rest. Velocities are for the γ ray of 73 keV. The splitting has the sign of eQVzz, for the ground level's tabulated quadrupole moment Q of +751 mb (Stone, IAEA, INDC(NDS)-0833, 2021). A site's number counts its element's sites in the structure's order.", "By Löwdin's projections in the DFT code, Ir3's d orbitals hold 7.94 electrons, and dxy + dx²−y² − (dxz + dyz)/2 − dz² is 0.00, with z along the axis of Vzz; Ir5's d orbitals hold 7.94 electrons, and dxy + dx²−y² − (dxz + dyz)/2 − dz² is 0.00, with z along the axis of Vzz; Ir6's d orbitals hold 7.94 electrons, and dxy + dx²−y² − (dxz + dyz)/2 − dz² is 0.00, with z along the axis of Vzz. These counts move charge from anions to cations, so they compare only between sites with like neighbours, and to about 0.03 electron. A positive imbalance makes Vzz more positive, but uneven p orbitals, which aren't counted, often outweigh it.", "The isomer shift is against Ir metal, from the density at the nucleus by a straight line that is fitted to the measured shifts of 7 sites. So few sites make the known error itself unsure, and five of them are complex ions, which we calculated in salts of our own choice."]}, "run_times": {"this_property": ["r²SCAN single point with electric field gradients (24 atoms, 100 k-points): 1.7 min on 4 vCPUs (Intel Xeon).", "r²SCAN single point (24 atoms, 100 k-points): 50 s on 16 vCPUs (AMD EPYC).", "Together these used 20 vCPU-minutes."]}}